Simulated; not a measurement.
{"formula": "BaPd5", "space_group": "P6/mmm", "property": "surface energy and work function", "of": {"face": "(1 0 -1 1)", "terminations": ["BaPd2, with Pd at 1.07 Å beneath it as cut", "Pd, with Pd at 0.54 Å and Pd at 1.07 Å beneath it as cut"]}, "method": {"name": "r²SCAN on a slab", "program": "dft", "known_error": "In our r²SCAN tests, work functions were 0.2 eV too low on average and up to 0.7 (37 faces of 16 crystals), and five elements' mean surface energies within 21% of measurement; compounds' are untested."}, "notes": ["The surface stress is rough: in our test on one face of a metal, it went from 0.8 to 1.9 N/m with the mesh and the thickness.", "The cut breaks 25.0 Ba–Pd (3.20 to 3.53 Å) and 25.0 Pd–Pd (2.70 to 3.20 Å) bonds per nm², for the two new faces together.", "The slab's two sides differ, so its energy and stress are their means, and any pair of numbers is in the order of the terminations.", "The slab is bare and stoichiometric. A learned potential (PET-OMat) chose its cut and starting positions, from which r²SCAN relaxed it, with its middle held. A reconstruction may have been missed, and no other thickness was tried."], "values": {"mean_surface_energy_J_per_m2": 1.34, "work_function_eV": [3.34, 4.39], "mean_tensile_surface_stress_averaged_over_directions_N_per_m": 1.3, "outer_atoms_move_out_from_slab_middle_A": [{"Pd": -0.11, "Ba": -0.05}, {"Pd": -0.2}]}, "structure": {"cell": {"a": 5.547, "c": 4.354}, "sites": [["Ba", "1a", 0, 0, 0], ["Pd", "2c", "1/3", "2/3", 0], ["Pd", "3g", 0.5, 0, 0.5]], "relaxed_in": "r²SCAN", "starting_structure": "a calculated one from the Materials Project", "slab": {"atoms": 30, "thickness_A": 16.1, "surface_cell": {"a": 5.55, "b": 7.05, "gamma": 66.8}}}, "ground_state": {"method": "r²SCAN", "program": "dft", "energy_above_hull_meV_per_atom": 0, "magnetic_order": "none"}, "notes_on_the_results": {"notes": ["Another cut of this face gives 1.32 J/m², as the mean of its two sides.", "Another cut of this face gives 1.33 J/m²."]}, "run_times": {"this_property": ["The learned potential PET-OMat, first guess at the structure, which DFT may not use (6 atoms): 8 s on 4 vCPUs (AMD EPYC).", "The learned potential PET-OMat, screening and relaxations of candidate slabs, 3 runs (at most 112 atoms): from 43 s (1 face) to 2.4 min (12 faces) on 16 vCPUs, summing to 4.1 min.", "r²SCAN relaxation in a fixed cell, 7 runs (cell with vacuum): from 22 s (24 atoms, 49 k-points, 4 steps) to 4.7 min (60 atoms, 24 k-points, 5 steps) on 16 vCPUs, summing to 13 min.", "r²SCAN single point, 10 runs: from 20 s (24 atoms, 100 k-points, cell with vacuum) to 4.8 min (60 atoms, 48 k-points, cell with vacuum) on 16 vCPUs (AMD EPYC), summing to 17 min.", "r²SCAN single point, 3 runs (6 atoms): from 14 s (1,500 k-points) to 47 s (2,100 k-points) on 4 vCPUs (AMD EPYC), summing to 1.8 min.", "Together these used 9.3 vCPU-hours.", "These runs were for 7 cuts of its faces together."]}}